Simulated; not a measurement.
{"formula": "YIn3S6", "space_group": "P2_1/m", "property": "point defect", "of": {"defect": "S on In's site", "site": ["In", "2e", 0.5962, 0.25, 0.1692]}, "method": {"name": "HSE06 supercell at one k-point, with the atoms held where r²SCAN left them after a search in PBEsol, and corrected for its size", "program": "VASP 6.6.1, with our DFT code for the band gap and the permittivities, and pydefect 0.10.1 for the correction"}, "notes": ["VASP then ran HSE06 on six of the defect's structures and on the perfect cell, with the atoms held. Those are the states that were stable in r²SCAN or might become so, and the hybrid hasn't tested any other charge. The valence-band top is the perfect cell's highest level, moved by r²SCAN's step from its k-point to the true top, and the gap of 2.0 eV is HSE06's by our DFT code.", "Only the nearest neighbours are listed, so longer bonds may be left out.", "The remaining notes are on the crystal's structure and ground state.", "The gap in r²SCAN is typically 20 to 30% too narrow, by our tests."], "structure": {"cell": {"a": 10.85, "b": 3.852, "c": 11.221, "beta": 111.95}, "sites": [["Y", "2e", 0.2019, 0.25, 0.051], ["In", "2e", 0.334, 0.25, 0.4387], ["In", "2e", 0.5962, 0.25, 0.1692], ["In", "2e", 0.9824, 0.25, 0.7048], ["S", "2e", 0.1049, 0.25, 0.4515], ["S", "2e", 0.2396, 0.25, 0.7976], ["S", "2e", 0.5616, 0.25, 0.3961], ["S", "2e", 0.5895, 0.25, 0.9283], ["S", "2e", 0.7606, 0.25, 0.7449], ["S", "2e", 0.9631, 0.25, 0.101]], "relaxed_in": "r²SCAN", "starting_structure": "a calculated one from the Alexandria database"}, "values": {"host_band_gap_eV": 1.98, "stable_charges": [3, 1, -1], "transition_levels": [{"charges": "+3/+1", "above_valence_band_eV": 0.59, "below_conduction_band_eV": 1.39}, {"charges": "+1/-1", "above_valence_band_eV": 0.81, "below_conduction_band_eV": 1.16}]}, "ground_state": {"method": "r²SCAN", "program": "our DFT code", "energy_above_hull_meV_per_atom": 34, "magnetic_order": "none"}, "notes_on_the_results": {"notes": ["Charges from +3 to −1 were calculated, in a supercell of 60 atoms whose images lie 10.8 Å apart. There, at one mean-value k-point, away from Γ, VASP relaxed 23 defect structures with PBEsol, and then, with r²SCAN, the best at each charge that the defect held. A relaxation stops, often at its first step in the second functional, once it is predicted to gain under 4 meV more in the first or 8 meV in the second, and that gain is counted. One that runs out of steps may have up to 50 meV left. The size correction (after Kumagai and Oba) uses a static permittivity of 17 to 22 by axis. Of three sites it is on the one that is lowest at a charge of +3, by 0.54 and 0.89 eV in PBEsol. Its other charges were started only there, and on another site its levels may differ.", "As the Fermi level rises through the gap, the defect's charge goes from +3 to +1, then −1. (+3/+1) lies 0.59 eV above the valence-band top and 1.39 eV below the conduction-band bottom. It takes more than one electron at once (negative U), and there the charge +2 lies 0.30 eV higher. (+1/−1) lies 0.81 eV above the valence-band top and 1.16 eV below the conduction-band bottom. It takes more than one electron at once (negative U), and there the charge 0 lies 0.21 eV higher.", "Counting from the valence-band top, the study from r²SCAN's energies, in the same gap, has (+3/+1) at 0.52 eV; (+1/−1) at 0.80 eV.", "At a charge of +3, it has 3 S at 2.09 to 2.22 Å, where In had 6 S at 2.55 to 2.71 Å (of which 3 S are now 3.14 to 3.44 Å away), and lies 0.8 Å off the site, and two S have formed a bond of 2.10 Å. At a charge of +1, it has 3 S at 2.11 to 2.14 Å, where In had 6 S at 2.55 to 2.71 Å (of which 3 S are now 3.07 to 3.37 Å away), and lies 0.6 Å off the site. At a charge of −1, it has 2 S at 2.08 Å, where In had 6 S at 2.55 to 2.71 Å (of which 4 S are now 2.95 to 3.79 Å away), and lies 1.3 Å off the site."], "on_the_method": {"known_error": "This sort of defect wasn't checked systematically, but donors' levels deeper than 0.1 eV were 0.3 eV from measured ones on average, and anion vacancies' 0.5 eV."}}, "run_times": {"this_property": ["Our DFT code, r²SCAN single point (20 atoms, 24 k-points): 14 s on 4 vCPUs (Intel Xeon 6975P-C).", "Our DFT code, HSE06 single point with band energies (20 atoms, 30 k-points, bands at 3 k-points): 3.9 min on 16 vCPUs (AMD EPYC).", "Our DFT code, r²SCAN single point with band energies (20 atoms, 48 k-points, bands at 4 k-points): 21 s on 4 vCPUs (Intel Xeon).", "Our DFT code, r²SCAN DFPT Γ-point phonons, permittivity and Born charges with their ground state (20 atoms, 40 k-points, further k-points of its own for the field's response): 5.2 min on 4 vCPUs (AMD EPYC).", "pydefect, finite-size charge corrections, 33 runs: 2 to 3 s each on 4 vCPUs (Intel Xeon), summing to 67 s.", "Its runs, timed or not, include those on the perfect crystal, and the semilocal search for the defect's structures."]}}